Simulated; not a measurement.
{"formula": "Sr2YTaO6", "space_group": "P2_1/c", "property": "point defect", "of": {"defect": "interstitial H"}, "method": {"name": "r²SCAN supercell at one k-point, searched from several starting structures in PBEsol, corrected for its size, and set against HSE06's band edges", "program": "VASP 6.6.1, with our DFT code for the band edges and the permittivity, and pydefect 0.10.1 for the correction", "known_error": "Hydrogen's levels were 0.07 eV from measured ones on average in eight semiconductors, though in wide gaps it came out deep where a shallow state is also seen; formation energies were 0.5 eV off for Schottky and Frenkel pairs, nearly all in halides, and a like calculation of neutral oxygen vacancies was 0.8 eV off."}, "notes": ["Charges from +1 to −1 were calculated, in a supercell of 80 atoms whose images lie 11.6 Å apart. There, at one mean-value k-point, away from Γ, VASP relaxed eleven defect structures with PBEsol, and then, with r²SCAN, the best at each charge that the defect held. A relaxation stops, often at its first step in the second functional, once it is predicted to gain under 4 meV more in the first or 8 meV in the second, and that gain is counted. One that runs out of steps may have up to 50 meV left. The size correction (after Kumagai and Oba) uses a static permittivity of 24 to 29 by axis.", "Only its likeliest places were calculated, so a lower one may have been missed. Only the nearest neighbours are listed, so longer bonds may be left out. In such a compound of Ta, HSE06's gap may be too wide as well as too narrow, and the levels' depths err with it. The edges' error also passes into the formation energies of charged states, and of those with a shallow or localised carrier.", "The remaining notes are on the crystal's structure and ground state.", "In a wide-gap oxide of Ti, V, Nb, Ta, Mo or W, the gap in r²SCAN is typically 0 to 15% below the measured edge of absorption, by our tests."], "caution": "Some of these results are doubtful; see the notes after them.", "structure": {"cell": {"a": 5.808, "b": 5.883, "c": 10.069, "beta": 125.03}, "sites": [["Sr", "4e", 0.258, 0.0362, 0.7497], ["Y", "2a", 0, 0, 0], ["Ta", "2d", 0.5, 0, 0.5], ["O", "4e", 0.1848, 0.0237, 0.2655], ["O", "4e", 0.2678, 0.6973, 0.041], ["O", "4e", 0.3502, 0.226, 0.0447]], "relaxed_in": "r²SCAN", "starting_structure": "a measured one from the Crystallography Open Database"}, "values": {"host_band_gap_eV": 5.47, "stable_charges": [1, -1], "transition_levels": [{"charges": "+1/-1", "above_valence_band_eV": 4.17, "below_conduction_band_eV": 1.3}], "formation_energy_with_fermi_level_at_valence_band_top_eV": {"+1": -1.91, "-1": 6.43}, "formation_energy_with_fermi_level_in_mid_gap_eV": 0.82, "growth_for_these_energies": {"favours_the_defect": "most", "chemical_potentials_from_elements_at_0_K_eV": {"H": -0.71}, "in_equilibrium_with": ["H₂ gas at 1000 K and 1 bar"]}}, "ground_state": {"method": "r²SCAN", "program": "our DFT code", "energy_above_hull_meV_per_atom": 0, "magnetic_order": "none"}, "notes_on_the_results": {"notes": ["Aligned by the mean electrostatic potential, HSE06's valence-band top lies 0.76 eV below r²SCAN's, and its conduction-band bottom 0.29 eV above r²SCAN's, whose gap is 4.42 eV with the supercell's settings. These values leave out spin–orbit coupling, which narrows the ground state's gap by 0.05 eV. Unless it is said below, a deep level stays put while those edges move, so its depth changes by that edge's shift.", "The level (+1/−1) takes more than one electron at once (negative U), and there the charge 0 lies 0.77 eV higher with its electron self-trapped (and its self-interaction taken out).", "At a charge of +1, it has 1 O at 0.99 Å. At a charge of −1, it has 1 Ta at 1.95 Å, 2 O at 2.15 to 2.18 Å, 1 Y at 2.28 Å and 2 Sr at 2.37 to 2.54 Å.", "These further numbers aren't settled. The distortion that traps the electron costs 1.01 eV, so that its light would peak at 3.93 eV.", "With the Fermi level at the valence-band top, the formation energy is 3.02 eV at a charge of 0. By these runs that charge is never stable.", "H₂ is taken as no richer than at 1000 K and 1 bar, and all else is at 0 K. Steam and hydrogen's other gaseous compounds are counted only as solids at 0 K, so in a crystal that hydrogen reduces easily the true formation energy is higher. With the Fermi level less than 1.91 eV above the valence-band top its energy is below zero, so it would form until it had pushed the Fermi level back."]}, "run_times": {"this_property": ["Our DFT code, r²SCAN single point (20 atoms, 36 k-points): 21 s on 4 vCPUs (Intel Xeon).", "Our DFT code, HSE06 single point with band energies (20 atoms, 24 k-points, bands at 4 k-points): 85 s on 16 vCPUs (AMD EPYC).", "Our DFT code, r²SCAN single point with band energies (20 atoms, 64 k-points, bands at 4 k-points): 37 s on 4 vCPUs (Intel Xeon).", "Our DFT code, r²SCAN DFPT Γ-point phonons, permittivity and Born charges with their ground state (20 atoms, 36 k-points, further k-points of its own for the field's response): 33 s on 16 vCPUs (AMD EPYC).", "pydefect, finite-size charge corrections, 17 runs: 2 to 3 s each on 4 vCPUs (AMD EPYC), summing to 35 s.", "Its runs, timed or not, include those on the perfect crystal, and any on an element, but not those behind its hull of competing phases."]}}